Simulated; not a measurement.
{"formula": "LiCl·H2O", "space_group": "Cmcm", "property": "point defect", "of": {"defect": "O vacancy"}, "method": {"name": "HSE06 supercell at one k-point, with the atoms held where r²SCAN left them after a search in PBEsol, and corrected for its size", "program": "VASP 6.6.1, with our DFT code for the band gap and the permittivities, and pydefect 0.10.1 for the correction", "known_error": "Seven anion vacancies' levels were 0.5 eV from measured ones on average."}, "notes": ["Charges from +2 to 0 were calculated, in a supercell of 80 atoms whose images lie 10.7 Å apart. There, at one mean-value k-point, away from Γ, VASP relaxed eight defect structures with PBEsol, and then, with r²SCAN, the best at each charge that the defect held. A relaxation stops, often at its first step in the second functional, once it is predicted to gain under 4 meV more in the first or 8 meV in the second, and that gain is counted. One that runs out of steps may have up to 50 meV left. The size correction (after Kumagai and Oba) uses a static permittivity of 8.6 to 9.5 by axis.", "Only the nearest neighbours are listed, so longer bonds may be left out.", "The remaining notes are on the crystal's structure and ground state.", "The gap in r²SCAN is typically 20 to 30% too narrow, by our tests."], "caution": "Some of these results are doubtful; see the notes after them.", "values": {"host_band_gap_eV": 6.94, "stable_charges": [2, 0], "further_charges_may_be_stable": true, "transition_levels": [{"charges": "+2/0", "above_valence_band_eV": 2.11, "below_conduction_band_eV": 4.83}]}, "structure": {"cell": {"a": 7.592, "b": 7.681, "c": 7.591}, "sites": [["Li", "4a", 0, 0, 0], ["Li", "4c", 0, 0.3197, 0.25], ["O", "8f", 0, 0.2652, 0.507], ["H", "16h", 0.1004, 0.3147, 0.5705], ["Cl", "8g", 0.2389, 0.0248, 0.25]], "relaxed_in": "r²SCAN", "starting_structure": "a measured one from the Crystallography Open Database"}, "ground_state": {"method": "r²SCAN", "program": "our DFT code", "energy_above_hull_meV_per_atom": 0, "magnetic_order": "none"}, "notes_on_the_results": {"notes": ["VASP then ran HSE06 on three of the defect's structures and on the perfect cell, with the atoms held. Those are the states that were stable in r²SCAN or might become so, and the hybrid hasn't tested any other charge. The valence-band top is the perfect cell's highest level, moved by r²SCAN's step from its k-point to the true top, and the gap of 6.9 eV is HSE06's by our DFT code.", "As the Fermi level rises through the gap, the defect's charge goes from +2 to 0. (+2/0) lies 2.11 eV above the valence-band top and 4.83 eV below the conduction-band bottom. It takes more than one electron at once (negative U), and there the charge +1 lies 2.03 eV higher. No negative state was found to be stable in the gap.", "Counting from the valence-band top, the study from r²SCAN's energies, in the same gap, has (+2/0) at 1.99 eV.", "At a charge of +2, one H atom nearby moves 1.7 Å away from the site, and then has 2 Cl at 1.44 to 1.73 Å, while one other H atom moves 1.4 Å away from the site. At a charge of 0, its 2 nearest H (at first 0.98 Å away) move about 0.55 Å inwards.", "No run was made at a negative charge, since the search stops where PBEsol shows no level of the defect's own for more electrons, so such a state isn't ruled out.", "The study in r²SCAN has these doubts, which the hybrid hasn't tested. With the Fermi level at the conduction-band bottom, Cl on O's site and a distant vacancy of Cl together cost 2.3 eV less, so there this vacancy may turn into such a pair.", "HSE06 often makes so wide a gap too narrow, by a few tenths of an eV or, in the widest, by over 2 eV, so levels may lie further from one edge or both than is given, and one just inside the true gap may be missed."]}, "run_times": {"this_property": ["Our DFT code, r²SCAN single point (20 atoms, 36 k-points): 7 s on 4 vCPUs (AMD EPYC).", "Our DFT code, HSE06 single point with band energies (20 atoms, 32 k-points, bands at 1 k-point): 22 s on 16 vCPUs (AMD EPYC).", "Our DFT code, r²SCAN single point with band energies (20 atoms, 108 k-points, bands at 4 k-points): 10 s on 4 vCPUs (AMD EPYC).", "Our DFT code, r²SCAN DFPT Γ-point phonons, permittivity and Born charges with their ground state (20 atoms, 36 k-points, further k-points of its own for the field's response): 22 s on 16 vCPUs (AMD EPYC).", "pydefect, finite-size charge corrections, 8 runs: 2 to 3 s each on 4 vCPUs, summing to 17 s.", "Its runs, timed or not, include those on the perfect crystal, and the semilocal search for the defect's structures."]}}